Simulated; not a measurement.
{"formula": "La3Pt4Sb4", "space_group": "Immm", "property": "optical response and colour of a metal", "method": {"name": "r²SCAN", "program": "dft", "known_error": "In our tests on 21 metals, its reflectance near 633 nm missed the measured one by 4 percentage points in the median, but by 19 to 28 in copper, TiN and AuAl₂, and in an earlier test by 38 in VN."}, "notes": ["The spectrum is that of independent particles, without local fields or spin–orbit coupling. The free electrons' damping isn't calculated, but taken as 0.1 eV. The transitions between bands are smeared by 0.1 eV, and their lifetimes, which would smooth peaks and dips, are left out.", "A reflectance is a flat surface's at normal incidence, and the colour is that of its mirror reflection in daylight. They and ε are means over polarisations. The film is free-standing and has that mean ε, and the sunlight is AM1.5G. The sphere is far smaller than the wavelength, and a value for a range is a mean over photon energy.", "r²SCAN misplaces the f levels of La, so the transitions from or to them are unreliable.", "The lowest plasmon is taken as the first energy at which ε₁ rises through zero with an ε₂ under 2, or under 5 if that zero is sharp. The strongest peak of energy loss can lie far higher. Over 8 eV ε₁ often grazes zero, so the plasmon can be many eV wide, and another zero could have counted. Its energy hasn't been tested against measurement."], "values": {"unscreened_plasma_energy_of_free_electrons_eV": 2.42, "least_unscreened_plasma_energy_over_polarisations_eV": 1.35, "polarisation_of_plasmon_and_onset": "along a", "lowest_plasmon_eV": 12.59, "interband_onset_eV": null, "reflectance_percent": {"450 nm": 42, "550 nm": 43, "633 nm": 46, "650 nm": 46}, "permittivity_at_633_nm": {"ε1": 4.2, "ε2": 15}, "interband_ε2": {"0.5 eV": 39, "0.75 eV": 36, "1 eV": 25, "1.25 eV": 17, "1.5 eV": 21, "2 eV": 15, "3 eV": 13, "5 eV": 9.7}, "colour_CIELAB": {"L*": 72, "a*": 2, "b*": 2, "C*": 3}, "sunlight_absorbed_by_an_opaque_piece_percent": 52, "daylight_through_a_10_nm_film_percent": 32, "width_of_hyperbolic_range_eV": 0.0, "absorption_of_a_small_sphere_in_water_um2_per_um3": {"400 to 700 nm": 15, "700 to 1350 nm": 5.6}, "mean_interband_ε2_from_800_to_2500_nm": 27}, "structure": {"cell": {"a": 4.44, "b": 4.661, "c": 26.227}, "sites": [["La", "2a", 0, 0, 0], ["La", "4j", 0.5, 0, 0.3452], ["Pt", "4i", 0, 0, 0.2545], ["Pt", "4j", 0.5, 0, 0.0955], ["Sb", "4i", 0, 0, 0.4453], ["Sb", "4j", 0.5, 0, 0.1951]], "relaxed_in": "r²SCAN", "starting_structure": "a guess, made by putting other elements into a known structure and scaling its cell"}, "ground_state": {"method": "r²SCAN", "program": "dft", "energy_above_hull_meV_per_atom": 77, "magnetic_order": "none"}, "notes_on_the_results": {"notes": ["The free electrons' plasma energy is 2.42 eV (2.8 along a, 2.8 along b and 1.3 along c). The plasmon is given for light polarised along a, where the crystal conducts best. That polarisation's ε₁ first rises through zero at 0.75 eV, but with an ε₂ of 17 that is too damped to count as a plasmon. The lowest zero that is sharp, or has little loss, is the plasmon at 12.59 eV.", "Up to 8 eV, the mean ε₂ of the transitions between bands has a local peak of 40 at 0.6 eV. For light polarised along a, the ε₂ of the transitions between bands is already over 1 at 0.3 eV, the lowest energy that is looked at, so no onset is given. A clear window, in which it stays under 1 just above the plasmon, is looked for only where the plasmon lies under 5 eV.", "At 633 nm, by axis, ε is 8.1 + 12i along a, 5.0 + 17i along b and −0.49 + 16i along c. Depending on the polarisation, it reflects 40% along a, 47% along b and 51% along c, a contrast of 11 points.", "The absorption of a small sphere of it in water has no strong, clear peak between 0.5 and 5 eV, but rises to 46 μm² per μm³ by 5 eV. The sphere's plasmon needs ε₁ near −3.5 and a small ε₂.", "From 1.56 eV to 2.68 eV, ε₁ is negative for one polarisation and positive for another, and that is the widest of several such stretches. But to count as hyperbolic it has to be larger in size than ε₂ in both, and no such range is 0.05 eV wide. Within that stretch it comes nearest at 1.72 eV, where ε is 9.4 + 12i along a, 4.9 + 19i along b and −4.1 + 21i along c."]}, "run_times": {"this_property": ["r²SCAN single point with independent-particle optics (11 atoms, 240 k-points, 216 bands, k·p interpolation between the k-points): 4.8 min on 4 vCPUs (Intel Xeon)."]}}